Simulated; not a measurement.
{"formula": "K3Al2Sb3", "space_group": "Cmcm", "property": "electric field gradients and quadrupole couplings", "method": {"name": "r²SCAN+rVV10", "program": "dft", "known_error": "In our tests on 74 crystals, 83 quadrupole couplings of various elements lay typically 10% from the measured ones, and within 25% four times in five, though small ones can be far off."}, "notes": ["The gradients are for atoms at rest. Vzz is the tensor's principal value of largest size. A coupling is the size of eQVzz/h, for the isotope's tabulated quadrupole moment Q (Stone, IAEA, INDC(NDS)-0833, 2021). A site's number counts its element's sites in the structure's order.", "Spin–orbit coupling is left out, which can move the gradients at and beside Sb. In our tests it moved some heavy elements' by next to nothing, and Bi's in Bi₂Se₃ by over half.", "The remaining notes are on the crystal's structure and ground state.", "Without spin–orbit coupling, a narrow gap in r²SCAN+rVV10 of a compound of Sb, Te, Hg or Tl can be too wide as well as too narrow."], "caution": "Some of these results are doubtful; see the notes after them.", "values": {"sites": {"K1": {"Vzz_1e21_V_per_m2": -2.18, "asymmetry": 0.86, "isotope": "39K", "quadrupole_coupling_size_MHz": 3.18, "highest_NQR_line_MHz": 1.78}, "K2": {"Vzz_1e21_V_per_m2": -0.38, "asymmetry": 0.23, "isotope": "39K", "quadrupole_coupling_size_MHz": 0.556, "highest_NQR_line_MHz": 0.28}, "Al": {"Vzz_1e21_V_per_m2": -2.09, "asymmetry": 0.56, "isotope": "27Al", "quadrupole_coupling_size_MHz": 7.41, "highest_NQR_line_MHz": 2.11}, "Sb1": {"Vzz_1e21_V_per_m2": -8.92, "asymmetry": 0.61, "Vzz_axis": "along b", "isotope": "121Sb", "quadrupole_coupling_size_MHz": 117, "highest_NQR_line_MHz": 33.1}, "Sb2": {"Vzz_1e21_V_per_m2": -15.3, "asymmetry": 0.38, "Vzz_axis": "at 86° to its shortest bond (to Al)", "isotope": "121Sb", "quadrupole_coupling_size_MHz": 201, "highest_NQR_line_MHz": 58.8}}}, "structure": {"cell": {"a": 20.839, "b": 7.763, "c": 6.705}, "sites": [["K", "4c", 0, 0.1378, 0.25], ["K", "8g", 0.1794, 0.8252, 0.25], ["Al", "8e", 0.4179, 0, 0], ["Sb", "4c", 0, 0.6894, 0.25], ["Sb", "8g", 0.1507, 0.3092, 0.25]], "relaxed_in": "r²SCAN+rVV10", "starting_structure": "a guess, made by putting other elements into another crystal's structure, and relaxing or resizing it with learned potentials"}, "ground_state": {"method": "r²SCAN+rVV10", "program": "dft", "energy_above_hull_meV_per_atom": 0, "magnetic_order": "none"}, "notes_on_the_results": {"notes": ["By Löwdin's projections, Sb1's p orbital along the axis of Vzz holds 1.45 electrons, and the two across it 1.24 each on average; Sb2's p orbital along the axis of Vzz holds 1.59 electrons, and the two across it 1.28 each on average. These counts move charge from anions to cations, so they compare only between sites with like neighbours, and to about 0.03 electron. In our tests such counts followed large changes of a gradient, but not always those of about 10%.", "Where the asymmetry is near 1, Vzz's sign and axis say little.", "The remaining notes are on the crystal's structure and ground state.", "The crystal's relaxation began in space group P2_1/m with 16 atoms in the primitive cell, and ended within 0.03 Å of the higher symmetry of space group Cmcm."]}, "run_times": {"this_property": ["r²SCAN+rVV10 single point with electric field gradients (16 atoms, 72 k-points): 13 s on 16 vCPUs (Intel Xeon).", "r²SCAN+rVV10 single point (16 atoms, 72 k-points): 22 s on 16 vCPUs (Intel Xeon).", "Together these used 9.3 vCPU-minutes."]}}